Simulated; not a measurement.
{"formula": "Ca2LaRh", "space_group": "Cmcm", "property": "relaxed structure and formation energy", "method": {"name": "r²SCAN", "program": "dft", "known_error": "On layered and molecular crystals in our tests, it missed measured formation enthalpies by 0.09 eV per atom on average, and without dispersion forces made volumes 4% too large. Its competing phases and elements may have used any of our builds. Put on one zero, their energies agreed within 0.13 meV per atom in nine of ten, but about one magnetic run in fifty ended in another state."}, "notes": ["A learned potential took the relaxation's first steps, and DFT finished it. No distortion of lower symmetry was looked for, except any that an order of spins or orbitals brings, so the crystal may be unstable against one.", "The hull is built from a list of measured and predicted phases of these elements, in the same method. Most of those were relaxed by a learned potential and then loosely by DFT, which in a few left the potential's cell as it was.", "In our tests the cohesive energies of 22 transition metals missed by 0.4 eV per atom on average, and a compound carries its elements' errors in proportion.", "The states at the Fermi level are averaged over about 0.1 eV.", "The formation energy is relative to fcc Ca, double hcp La and fcc Rh.", "Our list of phases has no other structure of this formula, so none was compared."], "structure": {"cell": {"a": 3.955, "b": 13.102, "c": 9.864}, "sites": [["Ca", "8f", 0, 0.1492, 0.0725], ["La", "4c", 0, 0.4102, 0.25], ["Rh", "4c", 0, 0.7742, 0.25]], "relaxed_in": "r²SCAN", "before_relaxation": {"source": "a calculated one from the Alexandria database", "space_group": "Cmcm", "cell": {"a": 3.989, "b": 12.895, "c": 9.813}, "sites": [["Ca", "8f", 0, 0.1487, 0.0702], ["La", "4c", 0, 0.415, 0.25], ["Rh", "4c", 0, 0.773, 0.25]]}}, "values": {"formation_energy_eV_per_atom": -0.41, "energy_above_hull_meV_per_atom": 0, "cohesive_energy_eV_per_atom": 3.79, "band_gap_eV": 0.0, "states_at_fermi_level_per_eV_per_atom": 0.49, "unenhanced_sommerfeld_coefficient_mJ_per_K2_per_mol_of_atoms": 1.16, "density_g_per_cm3": 4.18, "volume_Å3_per_atom": 31.94, "magnetic_order": "none", "dimensions_of_bonding": 2, "is_polar": false, "nearest_neighbours_Å": {"La–Rh": 2.66, "Ca–Rh": 3.11}, "neighbours": {"Ca": "3 Rh (2 at 3.11 and 1 at 3.33 Å), 5 Ca (1 at 3.50, 2 at 3.60 and 2 at 3.95 Å) and 3 La (2 at 3.83 and 1 at 3.84 Å)", "La": "2 Rh at 2.66 Å (96° apart), 6 Ca (4 at 3.83 and 2 at 3.84 Å) and 2 La at 3.95 Å", "Rh": "2 La at 2.66 Å (96° apart) and 6 Ca (4 at 3.11 and 2 at 3.33 Å)"}, "shortest_distances_of_other_pairs_Å": {"Rh–Rh": 3.95}, "lowest_mixture_of_other_formulas": [{"formula": "LaRh", "space_group": "P6_3/mmc", "share_of_atoms": 0.5, "formation_energy_eV_per_atom": -0.812, "structure_is_from": "Alexandria"}, {"formula": "Ca", "share_of_atoms": 0.5}], "energy_above_that_mixture_meV_per_atom": -4}, "notes_on_the_results": {"notes": ["The strongest bonds, judged by their lengths, form layers, and the shortest contact between those is Ca–La at 4.10 Å.", "The relaxed crystal is itself among the listed phases, one from Alexandria.", "No lower state came from starting with parallel spins."]}, "run_times": {"relaxation_and_ground_state": ["The learned potential PET-MAD, first guess at the structure, which DFT may not use (8 atoms): 11 s on 4 vCPUs (AMD EPYC).", "r²SCAN single point, 5 runs (8 atoms): from 14 s (144 k-points, light settings) to 34 s (432 k-points) on 4 vCPUs (AMD EPYC), summing to 2.1 min.", "r²SCAN relaxation (8 atoms, 160 k-points, 5 steps): 12 s on 16 vCPUs (AMD EPYC).", "r²SCAN single point with band energies (8 atoms, 160 k-points, bands at 168 k-points): 11 s on 16 vCPUs (AMD EPYC).", "Together these used 15 vCPU-minutes."]}}